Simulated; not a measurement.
{"formula": "Mn2IrGe", "space_group": "P4/mmm", "property": "relaxed structure and formation energy", "method": {"name": "r²SCAN", "program": "dft", "known_error": "On magnetic metals in our tests, it missed measured formation enthalpies by 0.08 eV per atom and volumes by 2% on average. Its competing phases and elements may have used any of our builds. Put on one zero, their energies agreed within 0.13 meV per atom in nine of ten, but about one magnetic run in fifty ended in another state."}, "notes": ["A learned potential took the relaxation's first steps, and DFT finished it. No distortion of lower symmetry was looked for, except any that an order of spins or orbitals brings, so the crystal may be unstable against one.", "The values with spin–orbit coupling rest on a further run, with no atom moved and the spins started along c. All the others leave it out.", "The hull is built from a list of measured and predicted phases of these elements, in the same method. Most of those were relaxed by a learned potential and then loosely by DFT, which in a few left the potential's cell as it was.", "In our tests the cohesive energies of 22 transition metals missed by 0.4 eV per atom on average, and a compound carries its elements' errors in proportion.", "The states at the Fermi level are averaged over about 0.1 eV.", "The formation energy is relative to antiferromagnetic δ-Mn (lower in r²SCAN than its usual form), fcc Ir and diamond Ge.", "Our list of phases has no other structure of this formula, so none was compared.", "r²SCAN can give a metal moments that are too large, or that the real one lacks, and can choose the wrong order.", "r²SCAN's large moments on Mn made several metals' volumes over 5% too large in our tests."], "caution": "Some of these results are doubtful; see the notes after them.", "values": {"formation_energy_eV_per_atom": -0.346, "energy_above_hull_meV_per_atom": 17, "cohesive_energy_eV_per_atom": 4.71, "band_gap_eV": 0.0, "states_at_fermi_level_per_eV_per_atom": 0.36, "unenhanced_sommerfeld_coefficient_mJ_per_K2_per_mol_of_atoms": 0.84, "density_g_per_cm3": 11.06, "volume_Å3_per_atom": 14.07, "magnetic_order": "antiferromagnetic", "kind_of_order_is_decided_in_this_method": true, "net_moment_μB_per_formula_unit": 0.0, "formation_energy_with_spin_orbit_eV_per_atom": -0.341, "band_gap_with_spin_orbit_eV": 0.0, "states_at_fermi_level_with_spin_orbit_per_eV_per_atom": 0.38, "dimensions_of_bonding": 3, "is_polar": false, "nearest_neighbours_Å": {"Ir–Ge": 2.71, "Mn–Mn": 2.71}, "neighbours": {"Mn": "4 Mn at 2.71 Å, 4 Ir at 2.71 Å and 4 Ge at 2.71 Å [cuboctahedron]", "Ir": "4 Ge at 2.71 Å and 8 Mn at 2.71 Å [cuboctahedron]", "Ge": "4 Ir at 2.71 Å and 8 Mn at 2.71 Å [cuboctahedron]"}, "shortest_distances_of_other_pairs_Å": {"Ir–Ir": 3.83, "Ge–Ge": 3.83}, "lowest_mixture_of_other_formulas": [{"formula": "MnIrGe", "space_group": "Ima2", "share_of_atoms": 0.545, "formation_energy_eV_per_atom": -0.421, "structure_is_by_analogy": true}, {"formula": "Mn3Ir", "space_group": "Pm-3m", "share_of_atoms": 0.273, "formation_energy_eV_per_atom": -0.363, "structure_is_by_analogy": true}, {"formula": "Mn5Ge3", "space_group": "P6_3/mcm", "share_of_atoms": 0.182, "formation_energy_eV_per_atom": -0.193, "structure_is_from": "the Materials Project"}], "energy_above_that_mixture_meV_per_atom": 17}, "structure": {"cell": {"a": 3.827, "c": 3.843}, "sites": [["Mn", "2e", 0, 0.5, 0.5], ["Ir", "1a", 0, 0, 0], ["Ge", "1c", 0.5, 0.5, 0]], "relaxed_in": "r²SCAN", "before_relaxation": {"source": "a calculated one from the Alexandria database", "space_group": "P4/mmm", "cell": {"a": 3.736, "c": 3.851}, "sites": [["Mn", "2e", 0, 0.5, 0.5], ["Ir", "1a", 0, 0, 0], ["Ge", "1c", 0.5, 0.5, 0]]}}, "notes_on_the_results": {"notes": ["In its magnetic order, a distortion shifts atoms by up to 0.02 Å, which is averaged out in the structure that is given."]}, "run_times": {"relaxation_and_ground_state": ["The learned potential PET-OMat, first guess at the structure, which DFT may not use (4 atoms): 9 s on 4 vCPUs (AMD EPYC).", "r²SCAN single point, 14 runs (spin-polarised): from 7 s (4 atoms, 180 k-points) to 29 s (16 atoms, 192 k-points, light settings) on 4 vCPUs (AMD EPYC), summing to 3.9 min.", "r²SCAN single point (16 atoms, 400 k-points, spin-polarised): 20 s on 16 vCPUs (AMD EPYC).", "r²SCAN relaxation (4 atoms, 686 k-points, spin-polarised, 6 steps): 16 s on 4 vCPUs (AMD EPYC).", "r²SCAN relaxation, 4 runs (spin-polarised): from 11 s (8 atoms, 384 k-points, 5 steps) to 16 s (16 atoms, 160 k-points, 4 steps) on 16 vCPUs (AMD EPYC), summing to 52 s.", "r²SCAN single point with band energies (16 atoms, 400 k-points, bands at 119 k-points, spin-polarised): 39 s on 16 vCPUs (AMD EPYC).", "r²SCAN single point with density of states (16 atoms, 108 k-points, 864-point k-mesh for the density of states, spin-polarised): 24 s on 16 vCPUs (AMD EPYC).", "r²SCAN+SOC single point with density of states (16 atoms, 108 k-points, 864-point k-mesh for the density of states): 67 s on 16 vCPUs (AMD EPYC).", "Together these used 71 vCPU-minutes."]}}